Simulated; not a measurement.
{"title": "The resistivity that dilute W adds to CuAl2", "method": "Plane-wave PAW DFT in our DFT code, at 570 eV with a Fermi–Dirac smearing of 0.1 eV. In a small cell of 96 sites, r²SCAN relaxed each defect from one or more shaken starts with no symmetry, and the lowest end was searched for lower electronic and magnetic states in each functional but LAK, which is run without spin, and only where r²SCAN finds no moment. A moment that gains under 0.01 eV is dropped. That form, and up to two within 0.2 eV of it, were then relaxed with their symmetry held in a large cell of 192 sites at the crystal's own lattice, which chose between them. The resistivity is that of a lone defect in the infinite metal, to all orders in the large cell's self-consistent potential (on 3×3×3 k-points), and is averaged over its equivalent sites and orientations. One at.% is one defect for each 100 of the crystal's atoms. PBEsol, RPBE and LAK take the same structure, scaled to their own volume of the crystal. It's the cold, dilute limit, with no phonons, clusters or Kondo effect, and with no spin–orbit coupling unless that is named.", "our tests": "In our r²SCAN tests on about ten symmetric defects in six good metals, a denser mesh or a smearing of 0.04 eV changed the resistivity by at most 2%, and a cell of half the size by at most 4% (or 5% for one very weak scatterer). On 28 impurities' places, about twice as many fresh starts of the same kinds found nothing lower by more than about 0.01 eV, but other kinds of start often did. The functionals' spread is no bound on the error. Where H, B, C, N, O, F, P, S, Cl or Ar stands for a host atom, it was also searched from farther off that site. That found a lower form or pair at about one site in five, as their records say. Other guests had that search only in a few roomy hosts. About 600 of the searched sites also had a wider search in VASP, which led to a still lower form or pair at about 4% of them, so some of the rest probably have one too.", "lab check": "This method passed its lab check on elemental metals. The main method differed from the measured residual resistivities of 67 solutes and vacancies, in 12 elemental metals, by 30% on average, where our limit for passing is 35%. The 6 vacancies were off by a factor of 1.6 on average (5 too high), and the 12 solutes in cobalt by a factor of 1.6 on average (11 too low). The worst was a magnetic solute, too low by a factor of 4.9 in r²SCAN, but within a quarter in three other functionals. The main method differed from 6 less certain values, among them Ru's only two, by a factor of 2.3 on average. We found no measurement for Rh, Ir or a compound.", "host": {"formula": "CuAl2", "structure": "θ phase", "space group": "I4/mcm (140)", "a, b and c in r²SCAN, Å": [6.001, 6.001, 4.8]}, "defects": [{"defect": "W on the Cu site", "the added resistivity in the dilute limit, in µΩ·cm per at.%, as a mean over directions": {"r²SCAN": 18.9, "PBEsol": 17.7, "RPBE": 17.3, "LAK": 19.4}, "the methods' range, as % of their mean": 11, "that resistivity along each axis, in r²SCAN": {"a": 19.3, "c": 18.0}, "that resistivity from the small cell, in r²SCAN": {"relaxed": 18.9, "with the host's atoms left on their sites": 18.1, "relaxed, with spin–orbit coupling": 18.8}, "the relaxed defect, in r²SCAN": {"nearest atoms' distances from it, Å (and those of their sites in the perfect crystal)": ["2 Cu at 2.48 (2.40)", "8 Al at 2.61 (2.56)"], "largest move of a host atom, Å": 0.08, "swelling of the crystal at a fixed number of sites, Å³, from the stress": 11.0, "Bader charge, e": -3.6, "host atoms' median Bader charges, e": {"Cu": -2.14, "Al": 1.07}}, "search": {"starts": 1}}, {"defect": "W on the Al site", "the added resistivity in the dilute limit, in µΩ·cm per at.%, as a mean over directions": {"r²SCAN": 17.8, "PBEsol": 16.8, "RPBE": 16.1, "LAK": 17.8}, "the methods' range, as % of their mean": 10, "that resistivity along each axis, in r²SCAN": {"a": 19.1, "c": 15.4}, "that resistivity from the small cell, in r²SCAN": {"relaxed": 17.6, "with the host's atoms left on their sites": 16.8, "relaxed, with spin–orbit coupling": 17.4}, "the relaxed defect, in r²SCAN": {"nearest atoms' distances from it, Å (and those of their sites in the perfect crystal)": ["1 Al at 2.57 (2.41)", "4 Cu at 2.71 (2.66)", "2 Al at 2.86 (3.02)", "4 Al at 2.90 (2.95)", "2 Al at 3.03 (3.08)"], "largest move of a host atom, Å": 0.17, "distance from the site's middle, Å": 0.3, "swelling of the crystal at a fixed number of sites, Å³, from the stress": -2.5, "Bader charge, e": -0.97, "host atoms' median Bader charges, e": {"Cu": -2.1, "Al": 1.06}}, "search": {"starts": 1}}], "where it sits": {"about": "Each place's energy over the lowest one's, in eV, with any host atom that it replaces returned to the crystal. Vibrations are left out, and this doesn't say how much dissolves. The energies depend on the host's chemical potentials, and are given at the two outer bounds, where one of its own point defects costs nothing. A compound that forms a second phase first can stop an eV or more short of either. A functional is left out if those defects lack it, or if in it they would form by themselves. A place that is lowest at both bounds is lowest at any composition, and otherwise these don't settle it.", "at the bound that is rich in Cu": {"on the Cu site": {"r²SCAN": 1.12, "PBEsol": 0.94, "RPBE": 0.71}, "on the Al site": {"r²SCAN": 0.0, "PBEsol": 0.0, "RPBE": 0.0}}, "at the bound that is rich in Al": {"on the Cu site": {"r²SCAN": 0.0, "PBEsol": 0.0, "RPBE": 0.0}, "on the Al site": {"r²SCAN": 0.22, "PBEsol": 0.4, "RPBE": 0.42}}, "halfway between those": {"on the Cu site": {"r²SCAN": 0.45, "PBEsol": 0.27, "RPBE": 0.15}, "on the Al site": {"r²SCAN": 0.0, "PBEsol": 0.0, "RPBE": 0.0}}}, "series": ["The resistivity of W in place of an atom in conductors for wiring", "The resistivity of foreign atoms on the Cu site of CuAl2", "The resistivity of foreign atoms on the Al site of CuAl2"], "structures, in r²SCAN": {"crystal": {"primitive vectors, Å": [[0.0, 0.0, -4.8004], [3.0007, -3.0007, -2.4002], [-3.0007, -3.0007, 2.4002]], "atoms, Å": ["Cu 0 0 -1.2001", "Cu 0 0 -3.6003", "Al 0.9557 -2.045 -2.4002", "Al -0.9557 -3.9564 -2.4002", "Al -0.9557 -2.045 0", "Al 0.9557 -3.9564 -4.8004"], "supercell, in primitive vectors": [[4, -2, 2], [2, -2, -2], [0, 2, -2]]}, "W on the Cu site": {"place in the crystal, Å": [0.0, 0.0, -1.2], "nearest atoms, from there": ["W 0 0 0", "Cu 0 0 -2.478", "Cu 0 0 2.478", "Al 0.967 -2.11 -1.202", "Al -0.967 -2.11 1.202", "Al 0.967 2.11 1.202", "Al 2.11 -0.967 1.202", "Al 2.11 0.967 -1.202", "Al -0.967 2.11 -1.202", "Al -2.11 0.967 1.202", "Al -2.11 -0.967 -1.202", "Al -0.972 -2.052 -3.645", "Al -2.052 0.972 -3.645", "Al -0.972 2.052 3.645", "Al -2.052 -0.972 3.645", "Al 2.052 0.972 3.645", "Al 0.972 -2.052 3.645", "Al 2.052 -0.972 -3.645", "Al 0.972 2.052 -3.645"]}, "W on the Al site": {"place in the crystal, Å": [0.956, -2.045, -2.4], "nearest atoms, from there": ["W -0.209 -0.209 0", "Cu -0.998 2.088 1.201", "Cu -0.998 2.088 -1.201", "Cu 2.088 -0.998 -1.201", "Cu 2.088 -0.998 1.201", "Al 1.001 1.001 2.286", "Al 1.001 1.001 -2.286", "Al -2.025 -2.025 0", "Al -1.879 0.017 2.36", "Al 0.017 -1.879 -2.36", "Al -1.879 0.017 -2.36", "Al 0.017 -1.879 2.36", "Al 2.946 1.049 0", "Al 1.049 2.946 0", "Al 1.036 -2.97 0", "Al -2.97 1.036 0", "Cu -0.958 2.062 -3.611", "Cu 2.062 -0.958 -3.611", "Cu -0.958 2.062 3.611", "Cu 2.062 -0.958 3.611", "Cu -0.979 -4.007 1.207", "Cu -0.979 -4.007 -1.207", "Cu -4.007 -0.979 1.207", "Cu -4.007 -0.979 -1.207", "Al 4.124 -1.925 0", "Al -1.925 4.124 0"]}}, "run_times": ["r²SCAN relaxation of the perfect crystal in our DFT code (6 atoms): 16 s on 8 vCPUs (AMD EPYC).", "r²SCAN relaxations from several starts, without symmetry, in our DFT code, 2 runs (96 atoms): 590 to 605 s each on 16 vCPUs (AMD EPYC).", "r²SCAN search for lower electronic states in our DFT code, 2 runs (96 atoms): 328 to 412 s each on 16 vCPUs (AMD EPYC).", "PBEsol stresses of the perfect crystal, for its volume, in our DFT code (6 atoms): 25 s on 8 vCPUs (AMD EPYC).", "PBEsol search for lower electronic states in our DFT code, 2 runs (96 atoms): 169 to 208 s each on 16 vCPUs (AMD EPYC).", "RPBE stresses of the perfect crystal, for its volume, in our DFT code (6 atoms): 25 s on 8 vCPUs (AMD EPYC).", "RPBE search for lower electronic states in our DFT code, 2 runs (96 atoms): 224 to 236 s each on 16 vCPUs (AMD EPYC).", "r²SCAN relaxation in our DFT code, 2 runs (192 atoms): 129 to 130 s each on 16 vCPUs (AMD EPYC).", "r²SCAN residual resistivity in our DFT code, 6 runs (96 to 192 atoms): 76 to 300 s each on 16 vCPUs (AMD EPYC).", "PBEsol residual resistivity in our DFT code, 2 runs (192 atoms): 146 to 175 s each on 16 vCPUs (AMD EPYC).", "RPBE residual resistivity in our DFT code, 2 runs (192 atoms): 159 to 172 s each on 16 vCPUs (AMD EPYC).", "LAK stresses of the perfect crystal, for its volume, in our DFT code (6 atoms): 29 s on 8 vCPUs (AMD EPYC).", "LAK residual resistivity in our DFT code, 2 runs (192 atoms): 254 to 265 s each on 16 vCPUs (AMD EPYC).", "r²SCAN+SOC residual resistivity in our DFT code (96 atoms): 492 s on 16 vCPUs (AMD EPYC).", "r²SCAN single point on the perfect supercell in our DFT code, 2 runs (96 to 192 atoms): 13 to 20 s each on 16 vCPUs (AMD EPYC).", "PBEsol single point on the perfect supercell in our DFT code (192 atoms): 22 s on 16 vCPUs (AMD EPYC).", "RPBE single point on the perfect supercell in our DFT code (192 atoms): 16 s on 16 vCPUs (AMD EPYC).", "r²SCAN stresses of the perfect crystal, for its volume, in our DFT code (6 atoms): 40 s on 8 vCPUs (AMD EPYC).", "r²SCAN+SOC residual resistivity in our DFT code, in which at least one calculation stopped for want of memory: 569 s on 16 vCPUs (AMD EPYC).", "r²SCAN+SOC residual resistivity in our DFT code (96 atoms): 33 s on one H200."]}